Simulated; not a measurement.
{"formula": "FeGeSe", "space_group": "P2_1/c", "property": "Seebeck coefficient against doping and temperature", "of": {"carriers": "holes"}, "method": {"name": "Boltzmann equation at a constant relaxation time, on HSE06's bands with spin–orbit coupling, as our own script fitted them to its levels and r²SCAN's", "program": "The DFT code and BoltzTraP2 26.3.1", "known_error": "In our tests on 16 doped crystals with gaps under 1 eV in r²SCAN, it missed 66 measured coefficients by 20 μV/K in the median, and nine in ten by under 70."}, "notes": ["BoltzTraP2 interpolated the bands from 583 k-points that symmetry leaves distinct, and misses further points near the edges by about 1 meV.", "Each mass is that of one parabolic band with as many holes and the same conductivity or Seebeck coefficient.", "The values without an axis are for grains of all orientations side by side. In so low a symmetry the axes are the conductivity's principal ones, which are found anew at each doping and temperature.", "While one sign of carrier conducts, the coefficient depends on how the relaxation time changes with energy, and not on its length. The second set of values has scattering in proportion to the density of states, which in doped crystals missed measurements by more, nearly always falling short, and sometimes had the wrong sign.", "Doping only moves the Fermi level in the static crystal's bands, which is crude at 10²¹ per cm³. Phonon drag and polarons are left out, and whether the crystal can be so doped or so heated isn't calculated."], "caution": "Some of these results are doubtful; see the notes after them.", "values": {"seebeck_coefficient_microvolt_per_K": null}, "structure": {"cell": {"a": 5.797, "b": 6.03, "c": 6.027, "beta": 118.43}, "sites": [["Fe", "4e", 0.2403, 0.005, 0.4981], ["Ge", "4e", 0.3467, 0.6571, 0.6946], ["Se", "4e", 0.1599, 0.1252, 0.8251]], "relaxed_in": "r²SCAN", "starting_structure": "a calculated one from the Alexandria database"}, "ground_state": {"method": "r²SCAN", "program": "dft", "energy_above_hull_meV_per_atom": 215, "magnetic_order": "none"}, "notes_on_the_results": {"notes": ["The fit to HSE06's levels misses by more than our check allows. So the figures are only a guide, and aren't counted as this crystal's values.", "The bands are r²SCAN's, corrected by a fit to HSE06's own levels at 64 k-points. Near the edges the fit misses a point that is left out of it by about 56 meV, on average.", "The bands have a gap of 1.32 eV, against a gap of 0.51 eV in r²SCAN with spin–orbit coupling.", "Within 0.3 eV of their top, the valence bands have maxima at a point near k = (0.39, 0, 0.19) (2 valleys), at the zone-boundary point k = (0, 0.5, 0) (one valley, shared by 2 bands, 0.18 eV lower), at a point near k = (0.26, 0, −0.46) (2 valleys, 0.22 eV lower) and at a point near k = (0.63, 0.4, −0.31) (4 valleys, 0.23 eV lower). Here k is in the reciprocal axes of the conventional cell. Near the valence band's top the fit misses one of HSE06's own levels by 140 meV, so a valley there may be only the fit's, and the holes' masses and coefficients may be well off. Near the conduction band's bottom the fit misses one of HSE06's own levels by 33 meV. Valleys with a barrier of under 15 meV between them count as one.", "The undoped values hang on the gap, and the coefficient above all on the assumption that electrons and holes have the same relaxation time. At 900 K they hold only for a perfect crystal, since a real one's defects can outnumber so few carriers. At 300 and 600 K the gap is too wide for the sums to give them.", "The highest power factor is sought among the dopings of 10¹⁷ to 10²¹ per cm³ that give the coefficient the carriers' own sign, and leave the Fermi level within 0.5 eV of the gap. At 300, 600 and 900 K it is still rising at one of those limits. At 300 K its coefficient is under 100 μV/K in size, so the carriers' own conduction of heat would leave a poor thermoelectric.", "The remaining notes are on the crystal's structure and ground state.", "At its size, the gap in r²SCAN is typically 20 to 40% too narrow, by our tests, and can be under half the real one."]}, "run_times": {"this_property": ["r²SCAN+SOC single point with band energies, 12 runs (12 atoms, 5×5×5 k-mesh): from 20 s (bands at 63 k-points) to 57 s (bands at 72 k-points) on 16 vCPUs, summing to 6.7 min.", "Gaussian-process model of a hybrid's correction to the bands, 5 runs: 2 to 11 s each on 4 vCPUs (AMD EPYC), summing to 25 s.", "HSE06+SOC single point with band energies, 8 runs (12 atoms, 3×3×3 k-mesh, light settings): from 58 s to 1.9 min (both of those: bands at 6 k-points) on 16 vCPUs, summing to 9.9 min.", "BoltzTraP2, band interpolation and Boltzmann transport (12 atoms, 13 bands, 583 irreducible k-points): 14 s on 4 vCPUs (AMD EPYC).", "BoltzTraP2, band interpolation and search for valleys (12 atoms, 13 bands, 583 irreducible k-points): 8 s on 4 vCPUs (AMD EPYC).", "Together these used 4.5 vCPU-hours."]}}